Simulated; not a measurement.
{"material": "amorphous B₃₇Si₃₅Al₂₈ oxide", "family": "silicate glasses and oxynitrides", "design": {"base": "Al", "second": "B", "second_percent": 37, "third": "Si", "third_percent": 35, "fourth": null, "fourth_percent": 0, "nitrogen": 0}, "nominal_atomic_percent": {"Al": 10.47, "B": 13.83, "O": 62.62, "Si": 13.08}, "method": "One cell of this glass, which learned potentials quenched from the melt and DFT then relaxed. One cell's values scatter about the glass's. Springs kept the hot anions from pairing. So fast a quench leaves more disorder than a real glass has, and the composition may really crystallise or unmix. VASP then calculated the cells in r²SCAN+rVV10 at one k-point, without spin. A cell counts as relaxed if no force is over 0.15 eV/Å. A learned potential proposes how the ions follow a strain or a field, and directions in which it slides are pinned. That can leave one cell's modulus a fifth too high. The moduli are Voigt's averages, an upper bound. Neighbours are counted within 1.32 times the cation's usual distance to its three nearest anions, and their means are over the cations. The mean bond length averages each kind of bond's median. The formation energy is from the elements' crystals and molecules, whose runs had their own cutoff and k-meshes, with no correction. The electrons' responses are plain r²SCAN's. The spectrum is of independent electrons on a finer mesh, with the empty bands raised by HSE06's shift. Tauc's line is fitted where α is 30,000 to 200,000 per cm, and no gap is given where it ends well below the cells' lowest transitions. The index is at 633 nm, from ε∞ in a finite field, with that spectrum's dispersion.", "check_against_measurements": {"summary": "Against measurements on dense films and bulk glasses of oxides and oxynitrides, this method's mean error, and its root-mean-square error in a change, were: density 1% low and 5% (45 cases); Young's modulus 18% low and 21% (29 cases); index 1% high and 3% (34 cases); dielectric constant κ 3% low and 37% (76 cases); Tauc gap 13% low and 23% (31 cases, and 1 with no value). Over amorphous materials of all sorts, they were 1% high and 2% for 50 bond lengths, and 1% high and 13% for 53 coordination numbers. No formation energy or thermal conductivity was compared.", "properties": {"density": {"bar": "met", "least_change_taken_as_resolved": "12%"}, "Young's modulus": {"bar": "missed, with an error in a change of 21% (23% among films), against a bar of 11% and 64% for predicting no change", "least_change_taken_as_resolved": "26%"}, "refractive index": {"bar": "missed, with an error in a change of 4.1% among films, against a bar of 3.5% and 19% for predicting no change", "least_change_taken_as_resolved": "7%"}, "dielectric constant κ": {"bar": "missed, with an error in a change of 37% (45% among films), against a bar of 15% and 90% for predicting no change", "least_change_taken_as_resolved": "57%"}, "Tauc gap": {"bar": "missed, with an error in a change of 23%, against a bar of 9% and 39% for predicting no change", "least_change_taken_as_resolved": "26%"}, "mean bond length": {"bar": "missed, with an error in a change of 2.7% among films, against a bar of 2% and 22% for predicting no change", "least_change_taken_as_resolved": "4%"}, "mean coordination number": {"bar": "missed, with an error in a change of 13% (15% among films), against a bar of 10% and 69% for predicting no change", "least_change_taken_as_resolved": "17%"}}}, "atoms_in_the_cell": {"Al": 11, "B": 13, "O": 62, "Si": 13}, "density_g_per_cm3": 2.385, "youngs_modulus_gpa": 71.64, "mean_coordination": 3.865, "mean_bond_length_angstrom": 1.606, "formation_energy_ev_per_atom": -2.881, "static_dielectric_constant": 4.749, "refractive_index": 1.527, "tauc_gap_ev": 6.887, "bulk_modulus_gpa": 39.088, "shear_modulus_gpa": 29.987, "electronic_dielectric_constant": 2.304, "hse06_gap_between_levels_at_gamma_ev": 6.378, "failures": [], "structure_from_the_learned_potential": {"cubic_cell_side_angstrom": 10.796, "positions_angstrom": {"Al": [[3.17, 2.828, 0.226], [6.214, 7.052, 0.94], [6.858, 4.184, 1.553], [3.496, 7.348, 10.158], [1.527, 5.584, 0.657], [2.679, 4.55, 8.216], [0.886, 8.629, 0.712], [4.229, 1.215, 2.98], [3.278, 3.804, 3.268], [3.537, 10.438, 0.16], [9.765, 1.79, 8.595]], "B": [[5.626, 5.295, 3.175], [9.793, 4.049, 1.216], [2.12, 4.544, 5.822], [7.702, 9.127, 5.049], [2.433, 0.147, 4.869], [1.978, 8.493, 5.432], [10.286, 9.985, 9.449], [7.45, 2.85, 6.028], [7.875, 6.786, 9.331], [4.382, 5.023, 0.965], [0.172, 4.225, 9.78], [2.486, 1.977, 6.585], [5.753, 2.823, 4.203]], "O": [[1.86, 7.252, 0.085], [2.177, 1.399, 5.426], [10.687, 4.767, 0.317], [2.204, 4.287, 4.499], [6.298, 10.562, 10.256], [3.154, 1.264, 7.56], [3.747, 1.218, 10.184], [1.313, 4.835, 9.348], [3.278, 5.276, 6.57], [9.306, 5.871, 6.508], [6.286, 3.858, 3.252], [10.619, 0.84, 1.663], [5.953, 8.644, 1.419], [8.177, 1.37, 9.114], [10.603, 1.493, 4.258], [2.213, 7.882, 6.659], [7.085, 10.162, 7.817], [10.448, 6.296, 4.18], [1.774, 10.333, 0.589], [3.03, 4.611, 0.528], [3.213, 0.068, 3.785], [4.668, 0.064, 1.508], [1.492, 5.833, 2.368], [5.374, 4.042, 0.59], [9.684, 9.932, 8.241], [10.007, 3.784, 5.129], [3.318, 2.457, 1.99], [8.048, 5.519, 8.829], [4.732, 7.525, 6.38], [7.346, 0.003, 1.769], [3.4, 6.456, 8.612], [6.035, 1.384, 3.558], [8.482, 1.833, 2.927], [1.866, 9.848, 5.464], [1.489, 2.254, 0.071], [7.804, 10.232, 4.254], [10.445, 1.763, 6.996], [10.192, 3.313, 9.274], [3.856, 9.007, 10.119], [0.997, 5.288, 6.29], [7.438, 6.959, 10.567], [6.568, 5.865, 2.196], [8.483, 4.059, 1.018], [10.715, 0.534, 9.754], [3.689, 3.364, 9.114], [7.902, 3.656, 7.052], [8.595, 8.974, 6.078], [1.869, 7.711, 4.321], [5.654, 1.519, 8.393], [6.746, 8.177, 4.836], [6.759, 6.031, 6.592], [10.454, 3.366, 2.195], [4.62, 6.393, 0.403], [8.151, 7.834, 8.482], [8.294, 1.875, 5.561], [4.308, 5.085, 2.492], [2.2, 3.313, 6.839], [4.345, 2.715, 4.168], [10.492, 9.002, 10.301], [6.236, 3.03, 5.501], [5.43, 5.95, 4.37], [0.317, 8.146, 2.255]], "Si": [[6.11, 10.151, 1.011], [7.457, 0.63, 3.242], [5.972, 6.917, 5.516], [6.842, 0.532, 8.925], [0.78, 0.879, 0.372], [9.911, 2.216, 5.565], [10.409, 5.314, 5.476], [10.082, 1.893, 2.783], [4.122, 1.831, 8.706], [3.408, 6.868, 7.004], [8.01, 5.26, 7.237], [0.834, 6.99, 3.274], [8.36, 9.175, 7.656]]}}, "structure_relaxed_by_dft": {"cubic_cell_side_angstrom": 10.77, "positions_angstrom": {"Al": [[3.182, 2.827, 0.222], [6.225, 7.039, 0.951], [6.849, 4.15, 1.55], [3.505, 7.335, 10.142], [1.528, 5.576, 0.65], [2.689, 4.553, 8.199], [0.884, 8.615, 0.71], [4.218, 1.209, 2.975], [3.247, 3.792, 3.252], [3.533, 10.421, 0.156], [9.754, 1.795, 8.577]], "B": [[5.617, 5.268, 3.176], [9.774, 4.046, 1.209], [2.093, 4.53, 5.81], [7.696, 9.091, 5.027], [2.408, 0.142, 4.851], [1.938, 8.472, 5.431], [10.268, 9.968, 9.417], [7.418, 2.829, 6.04], [7.878, 6.787, 9.331], [4.374, 5.007, 0.962], [0.171, 4.234, 9.744], [2.471, 1.977, 6.565], [5.733, 2.807, 4.201]], "O": [[1.869, 7.245, 0.088], [2.155, 1.396, 5.41], [10.664, 4.772, 0.315], [2.179, 4.266, 4.486], [6.287, 10.527, 10.219], [3.164, 1.265, 7.53], [3.754, 1.222, 10.15], [1.32, 4.837, 9.317], [3.255, 5.28, 6.55], [9.253, 5.85, 6.495], [6.281, 3.836, 3.252], [10.587, 0.848, 1.64], [5.929, 8.625, 1.436], [8.174, 1.352, 9.103], [10.575, 1.477, 4.243], [2.191, 7.88, 6.667], [7.082, 10.133, 7.774], [10.393, 6.272, 4.157], [1.776, 10.317, 0.581], [3.024, 4.605, 0.519], [3.211, 0.052, 3.78], [4.663, 0.079, 1.498], [1.486, 5.815, 2.361], [5.358, 4.004, 0.592], [9.686, 9.908, 8.199], [9.953, 3.766, 5.106], [3.297, 2.442, 1.982], [8.016, 5.508, 8.838], [4.705, 7.526, 6.352], [7.341, 0.008, 1.754], [3.404, 6.447, 8.599], [6.016, 1.369, 3.554], [8.458, 1.838, 2.919], [1.809, 9.825, 5.435], [1.498, 2.264, 0.049], [7.792, 10.199, 4.235], [10.436, 1.756, 6.98], [10.159, 3.323, 9.242], [3.867, 8.992, 10.095], [0.966, 5.273, 6.275], [7.474, 6.987, 10.579], [6.563, 5.837, 2.192], [8.466, 4.036, 1.003], [10.698, 0.548, 9.716], [3.705, 3.37, 9.083], [7.865, 3.634, 7.068], [8.599, 8.932, 6.047], [1.842, 7.662, 4.338], [5.662, 1.519, 8.357], [6.731, 8.146, 4.825], [6.713, 6.015, 6.608], [10.442, 3.365, 2.191], [4.634, 6.375, 0.4], [8.148, 7.818, 8.46], [8.265, 1.852, 5.573], [4.294, 5.068, 2.487], [2.189, 3.313, 6.832], [4.323, 2.713, 4.153], [10.463, 8.996, 10.288], [6.205, 3.008, 5.507], [5.419, 5.916, 4.372], [0.313, 8.135, 2.252]], "Si": [[6.101, 10.127, 1.004], [7.442, 0.625, 3.234], [5.948, 6.897, 5.509], [6.839, 0.521, 8.891], [0.785, 0.89, 0.356], [9.885, 2.2, 5.552], [10.353, 5.298, 5.458], [10.058, 1.892, 2.771], [4.133, 1.838, 8.673], [3.391, 6.868, 6.994], [7.967, 5.241, 7.246], [0.817, 6.968, 3.268], [8.364, 9.148, 7.621]]}}, "run_times": ["melt and quench on the learned potential PET-MAD-S 1.6 (with VASP's single points, to correct its pressure), 5 runs (99 atoms): 6,099 to 6,509 s each on 4 vCPUs (AMD EPYC).", "r²SCAN+rVV10 relaxation in VASP, 6 runs (99 atoms): 337 to 682 s each on 16 vCPUs (AMD EPYC).", "r²SCAN response to a field in VASP, 4 runs (99 atoms): 739 to 1,536 s each on 16 vCPUs (AMD EPYC, Intel Xeon).", "r²SCAN response to a field in VASP (again, by damped steps, as the Born charges had missed their sum rule), 2 runs (99 atoms): 1,937 to 1,941 s each on 16 vCPUs (AMD EPYC).", "r²SCAN+rVV10 force constants in VASP, 4 runs (99 atoms): 357 to 694 s each on 16 vCPUs (AMD EPYC).", "r²SCAN+rVV10 elastic constants in VASP, 6 runs (99 atoms): 830 to 1,402 s each on 16 vCPUs (AMD EPYC).", "HSE06 levels in VASP, 4 runs (99 atoms): 103 to 206 s each on 16 vCPUs (AMD EPYC).", "r²SCAN optical spectrum in VASP, 4 runs (99 atoms): 322 to 597 s each on 16 vCPUs (AMD EPYC, Intel Xeon).", "melt and quench on the learned potential PET-MAD-S 1.6 (99 atoms): 7,493 s on 4 vCPUs (AMD EPYC)."]}